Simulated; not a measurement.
{"property": "binding energies and charge levels of a defect pair", "host": "germanium", "formula": "Ge", "space_group": "Fd-3m", "defect": "As on a site of Ge next to In on a site of Ge", "symbol": "As_Ge–In_Ge", "method": "The defects' values and the gaps are calculated by DFT, and not measured. The main ones are the hybrid HSE06's, with r²SCAN's beside them where those were obtained. The program is the DFT code, a plane-wave PAW code, at 420 eV, with one mean-value k-point in each supercell. In every functional the cell is held at r²SCAN's lattice, and the host's sites and the distances between them are r²SCAN's. At each charge r²SCAN relaxed many starts in the small cell (sites, bonds made or broken, spins and random moves), and the best of those in the main cell. HSE06 then relaxed the best few at the charges that might be stable, with further starts where a carrier might settle on one atom. In the main cell the lowest states' energies add r²SCAN's change from that k-point to a 2×2×2 mesh. Charged cells have Kumagai and Oba's correction (Phys. Rev. B 89, 195205), by our own code, with the static permittivity. Band edges are the perfect crystal's in the same functional, a hybrid's from a coarse mesh plus r²SCAN's change to a fine one, and they aren't shifted to the measured gap. As a check of the size, r²SCAN's lowest structures were relaxed again in the large cell. There is no spin–orbit coupling, dispersion term or vibrational energy. Each run's spin is collinear and fixed. Open shells with no net spin were tried only on dangling bonds in a covalent crystal, or where some moments had turned over by themselves. Holes on separate anions were mostly tried only with parallel spins, so their net spin is undecided.", "known_error": "Against 60 measured levels of pairs, most of them in Si and none a deep one in an oxide, this method's HSE06 missed by 0.09 eV on average and by at most 0.42, so close levels or spins may be in the wrong order, and 14 of the 60 came out metastable or at or beyond a band's edge. Against 18 measured binding energies HSE06 missed by 0.21 eV on average and by at most 0.74, nearly always binding too strongly. Other functionals' values weren't checked against measurements. Levels in wide-gap oxides and nitrides are probably less sure, since they move with the share of exact exchange. The large cell moved about 95% of r²SCAN's levels and bindings by 0.09 eV or less, though it tends to move a layered host's further. Searching 61 defects again, with three times the random moves, found a lower state in HSE06 for 5 of them, by 0.2 to 0.5 eV, and at 7 of 183 stable charges.", "definitions": "The two parts are nearest neighbours of their kinds of site, and an interstitial lies beside its partner or on an atom beside it. A binding energy is the separate parts' energy less the pair's, so it's positive where they attract. At a fixed charge the parts share it in the cheapest way that their counted states allow, which may leave a hole (h⁺) or an electron (e⁻) to the crystal. At a given Fermi level each has its own stable charge, and electrons come and go at that level. A neutral defect is the lowest of its neutral state and its charged ones with their carriers given to the crystal, at the band's edge or self-trapped. Each charge has the lowest sites, shape and spin that were found for it, so a level may join states on unlike sites. Levels are thermodynamic. Stable charges, structures and unlabelled values are HSE06's. A level at or just beyond an edge is of a localised state, and may lie inside the real gap, above all where HSE06's is too narrow. Another functional's values are for the same charges, from its own valence band, and may lie outside its own gap. They're left out where no such state was obtained in it, or its lowest isn't counted. A state isn't counted if a carrier has over 30% of its weight spread on the far half of the atoms, so shallow, hydrogen-like levels are missing, and such a donor or acceptor shows as charged across the gap. Nor is one in which the host breaks down at an extreme charge, by joining its anions with more holes than the parts bring or by further atoms leaving their sites, though most that have a milder charge's shape do count, as do most pairs with v_O at +2. Such states weren't searched in full. A state's energy is its cell's less the perfect cell's, with its electrons exchanged at the valence band's top and no reservoir for its atoms. Its nearest atoms are in Å from its middle. An atom's moment is the spin in its share of the cell, which can be a neighbour's dangling bond's. A small v is a vacancy.", "notes_with_values_in_HSE06_unless_they_name_another_method": [], "band_gap_eV": {"HSE06": 0.75, "r2SCAN": 0.35}, "binding_energies": {"at_fixed_charge": [{"reaction": "As_Ge(+1) + In_Ge(-1) → As_Ge–In_Ge(0)", "binding_eV": {"HSE06": 0.62, "r2SCAN": 0.61, "r2SCAN_in_the_large_cell": 0.61}}], "by_fermi_level_in_HSE06": [{"fermi_level": "the valence band's top", "reaction": "As_Ge(+1) + In_Ge(-1) → As_Ge–In_Ge(0)", "binding_eV": {"HSE06": 0.62}}, {"fermi_level": "mid-gap", "reaction": "As_Ge(+1) + In_Ge(-1) → As_Ge–In_Ge(0)", "binding_eV": {"HSE06": 0.62}}, {"fermi_level": "the conduction band's bottom", "reaction": "As_Ge(+1) + In_Ge(-1) → As_Ge–In_Ge(0)", "binding_eV": {"HSE06": 0.62}}], "between_neutral_defects_in_HSE06": {"binding_eV": {"HSE06": 1.37}, "with_their_carriers_in_the_crystal": ["As_Ge(+1)", "In_Ge(-1)"]}, "further_apart_in_r2SCAN": {"charge": 0, "about": "Some pairings beyond nearest neighbours, on the nearest pair's kinds of site, each relaxed once at its spin, with no search. A negative energy means that it's bound more strongly.", "pairings": [{"sites_apart_Å": 4.01, "energy_above_the_nearest_pair_eV": {"r2SCAN": 0.38}}, {"sites_apart_Å": 4.71, "energy_above_the_nearest_pair_eV": {"r2SCAN": 0.44}}, {"sites_apart_Å": 5.68, "energy_above_the_nearest_pair_eV": {"r2SCAN": 0.46}}]}}, "stable_charges_in_HSE06": [0], "charge_transition_levels": [], "parts_alone": {"As_Ge": {"stable_charges_in_HSE06": [1], "charge_transition_levels": []}, "In_Ge": {"stable_charges_in_HSE06": [-1], "charge_transition_levels": []}}, "states": [{"method": "HSE06, with r²SCAN's change to the finer mesh in its energy", "charge": 0, "stable_for_fermi_levels_eV": [0.0, 0.75], "net_spin_μB": 0, "structure": "One In lies on a 4-fold site of Ge, with 3 Ge at 2.56 Å and 1 As at 2.63 Å. One As lies on a 4-fold site of Ge, with 3 Ge at 2.47 Å and 1 In at 2.63 Å. Those two atoms are 2.63 Å apart.", "energy_eV": {"HSE06": -1866.92}, "of_which_Kumagai_Oba_correction_eV": 0, "nearest_atoms": ["In 0.76 0.76 0.76", "As -0.76 -0.76 -0.76", "Ge 0.73 -2.15 -2.15", "Ge -2.15 0.73 -2.15", "Ge -2.15 -2.15 0.73", "Ge -0.77 2.21 2.21", "Ge 2.21 -0.77 2.21", "Ge 2.21 2.21 -0.77"]}], "search": {"charges_tried": [-2, -1, 0, 1, 2], "r2SCAN_relaxations_in_the_small_cell": 219, "r2SCAN_relaxations_in_the_main_cell": 11, "HSE06_relaxations": 1}, "host_crystal": {"lattice": "relaxed in r²SCAN", "primitive_cell_Å": ["0.0000 2.8377 -2.8377", "-2.8373 -2.8377 0.0000", "0.0000 2.8377 2.8377"], "atoms_Å": ["Ge -2.1280 0.7094 -2.1283", "Ge -0.7093 2.1283 2.1283"], "static_permittivity_in_r2SCAN_xx_yy_zz": [17.6, 17.6, 17.6], "supercells": {"small": {"atoms": 64, "nearest_image_Å": 11.3}, "main": {"atoms": 216, "nearest_image_Å": 17.0, "matrix": [[3, 6, 3], [3, 0, 3], [3, 0, -3]], "k_point": [0.23, -0.23, -0.25]}, "large": {"atoms": 440, "nearest_image_Å": 23.7}}}, "run_times": ["search of many r²SCAN relaxations, four at a time, in the small cell, 9 runs (64 atoms): 621 to 1,785 s each on 16 vCPUs (AMD EPYC).", "r²SCAN relaxation, in the main cell: 79 s on 32 vCPUs (AMD EPYC).", "r²SCAN relaxation, in the main cell, 14 runs: 6 to 17 s each on one H100.", "HSE06 band edges, in the primitive cell (2 atoms): 10 s on 32 vCPUs (AMD EPYC).", "r²SCAN band edges, in the primitive cell, 2 runs (2 atoms): 6 to 20 s each on 32 vCPUs (AMD EPYC).", "HSE06 relaxation, in the main cell, 2 runs: 16 to 19 s each on one H100.", "r²SCAN single point, in the main cell on 2×2×2 k-points: 239 s on 32 vCPUs (AMD EPYC).", "r²SCAN single point, in the main cell on 2×2×2 k-points, 6 runs: 11 s each on one H100.", "r²SCAN single point, in the main cell: 5 s on one H100.", "r²SCAN relaxation, in the large cell, 2 runs: 14 to 16 s each on one H100."]}